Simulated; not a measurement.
{"formula": "Rb2AgNbS4", "space_group": "Fddd", "property": "point defect", "of": {"defect": "N on S's site"}, "method": {"name": "DD-RSH-CAM supercell at one k-point, with the atoms held where r²SCAN+rVV10 left them after a search in PBEsol, and corrected for its size", "program": "VASP 6.6.1, with our DFT code for the band gap and the permittivities, and pydefect 0.10.1 for the correction", "known_error": "Four deep acceptors' levels were 0.4 to 1.2 eV deeper than measured."}, "notes": ["Charges from +1 to −1 were calculated, in a supercell of 48 atoms whose images lie 11.1 Å apart. There, at one mean-value k-point, away from Γ, VASP relaxed nine defect structures with PBEsol, and then, with r²SCAN+rVV10, the best at each charge that the defect held. A relaxation stops, often at its first step in the second functional, once it is predicted to gain under 4 meV more in the first or 8 meV in the second, and that gain is counted. One that runs out of steps may have up to 50 meV left. The size correction (after Kumagai and Oba) uses a static permittivity of 5.6 to 7.9 by axis.", "VASP then ran DD-RSH-CAM on three of the defect's structures and on the perfect cell, with the atoms held. Those are the states that were stable in r²SCAN or might become so, and the hybrid hasn't tested any other charge. The valence-band top is the perfect cell's highest level, moved by r²SCAN's step from its k-point to the true top, and the gap of 4.2 eV is DD-RSH-CAM's by our DFT code. DD-RSH-CAM's share of exact exchange falls from 100% at short range to 25% at long range, which is the inverse of the crystal's electronic permittivity, and is half way between at 0.4 Å. Where a band edge is made of d levels whose shell isn't full, DD-RSH-CAM's gap can be far too wide: by 1 to 3 eV in the monoxides from MnO to NiO (Liu et al., 2020, J. Phys.: Condens. Matter 32, 015502). In our tests it is 0.7 eV too wide in TiO₂, whose shell is empty, and in LiCoO₂, whose cobalt has no moment, it is 6.5 eV where HSE06 gives 4.2.", "Only the nearest neighbours are listed, so longer bonds may be left out.", "The remaining notes are on the crystal's structure and ground state.", "r²SCAN+rVV10 puts Cu's and Ag's filled d levels too high, so such a compound's gap is typically 0.6 to 1.1 eV too narrow, and can close."], "caution": "Some of these results are doubtful; see the notes after them.", "structure": {"origin_choice": 2, "cell": {"a": 5.906, "b": 13.459, "c": 23.266}, "sites": [["Rb", "16g", 0.125, 0.125, 0.4443], ["Ag", "8a", 0.125, 0.125, 0.125], ["Nb", "8b", 0.125, 0.125, 0.625], ["S", "32h", 0.0917, 0.2737, 0.9322]], "relaxed_in": "r²SCAN+rVV10", "starting_structure": "a measured one from the Crystallography Open Database"}, "values": {"host_band_gap_eV": 4.22, "stable_charges": [0, -1], "further_charges_may_be_stable": true, "transition_levels": [{"charges": "0/-1", "above_valence_band_eV": 1.51, "below_conduction_band_eV": 2.71}]}, "ground_state": {"method": "r²SCAN+rVV10", "program": "our DFT code", "energy_above_hull_meV_per_atom": 0, "magnetic_order": "none"}, "notes_on_the_results": {"notes": ["As the Fermi level rises through the gap, the defect's charge goes from 0 to −1. (0/−1) lies 1.51 eV above the valence-band top and 2.71 eV below the conduction-band bottom. No positive state was found to be stable in the gap (but no starting structure put a second hole into the first one's distortion).", "Counting from the valence-band top, the study from r²SCAN+rVV10's energies, in HSE06's gap of 3.1 eV, has (0/−1) at 1.31 eV. That puts (0/−1) 1.82 eV below HSE06's conduction-band bottom. That study's energy at a charge of 0 isn't plain r²SCAN's, whose self-interaction tends to spread a carrier. The trapped hole's energy is taken from its orbital, as calculated in the same structure without that carrier.", "At a charge of −1, it has 1 Nb at 1.82 Å and 1 Ag at 2.26 Å, where S had 1 Nb at 2.29 Å and 1 Ag at 2.54 Å, and lies 0.5 Å off the site. At a charge of 0, with one unpaired electron and 48% of the atoms' spin on one N, it has 1 Nb at 1.85 Å and 1 Ag at 2.17 Å, where S had 1 Nb at 2.29 Å and 1 Ag at 2.54 Å, and lies 0.6 Å off the site.", "At a charge of −1, DD-RSH-CAM leaves a force of 1.5 eV/Å, net of any in the perfect cell, on an atom, so that state might gain up to some tenths of an eV by relaxing. With self-interaction taken out, the study in r²SCAN traps a hole 1.31 eV from the valence-band top, at a charge of 0. Methods can differ by half an eV or more on such a carrier, even on one structure."]}, "run_times": {"this_property": ["Our DFT code, r²SCAN DFPT permittivity and Born charges with their ground state (16 atoms, 40 k-points, further k-points of its own for the field's response): 16 s on 16 vCPUs (AMD EPYC).", "Our DFT code, RPA@r²SCAN dielectric matrix at one q-point with its ground state (16 atoms, 3 k-points, 1,929 empty bands, 150 eV screening cutoff): 88 s on 16 vCPUs (AMD EPYC).", "Our DFT code, DD-RSH-CAM single point (16 atoms, 24 k-points): 1.9 min on 16 vCPUs (AMD EPYC).", "Our DFT code, DD-RSH-CAM's screened stand-in single point with band energies (16 atoms, 24 k-points, bands at 2 k-points): 2.1 min on 16 vCPUs (AMD EPYC).", "Our DFT code, r²SCAN single point, 2 runs (16 atoms): 11 s (20 k-points) and 24 s (120 k-points) on 4 vCPUs (AMD EPYC).", "Our DFT code, r²SCAN single point with band energies (16 atoms, 20 k-points, bands at 64 k-points): 11 s on 16 vCPUs (AMD EPYC).", "Our DFT code, r²SCAN single point with band energies (16 atoms, 20 k-points, bands at 20 k-points): 22 s on 4 vCPUs (AMD EPYC).", "Our DFT code, HSE06 single point with band energies (16 atoms, 24 k-points, bands at 2 k-points): 3.4 min on 16 vCPUs (AMD EPYC).", "Our DFT code, r²SCAN single point with band energies (16 atoms, 75 k-points, bands at 4 k-points): 19 s on 4 vCPUs (AMD EPYC).", "Our DFT code, r²SCAN DFPT Γ-point phonons, permittivity and Born charges with their ground state (16 atoms, 40 k-points, further k-points of its own for the field's response): 55 s on 16 vCPUs (AMD EPYC).", "pydefect, finite-size charge corrections, 16 runs: 2 to 5 s each on 4 vCPUs, summing to 37 s.", "Its runs, timed or not, include those on the perfect crystal, and the semilocal search for the defect's structures."]}}